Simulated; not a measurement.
{"formula": "SmIr2Si2", "space_group": "P4/nmm", "property": "electric field gradients and quadrupole couplings", "method": {"name": "r²SCAN", "program": "our DFT code", "known_error": "In our tests on 74 crystals, 83 quadrupole couplings of various elements lay typically 10% from the measured ones, and within 25% four times in five, though small ones can be far off."}, "notes": ["The gradients are for atoms at rest. Vzz is the tensor's principal value of largest size. A coupling is the size of eQVzz/h, for the isotope's tabulated quadrupole moment Q (Stone, IAEA, INDC(NDS)-0833, 2021). A site's number counts its element's sites in the structure's order. The gradients are calculated with harder PAW data than usual, which can change the gradients at elements other than Ir by about a tenth.", "Spin–orbit coupling is left out, which can move the gradients at and beside Ir. In our tests it moved some heavy elements' by next to nothing, and Bi's in Bi₂Se₃ by over half.", "In our tests on five metals of lanthanides with 4f in the core, each relaxed in both codes, our DFT code's and VASP's gradients at atoms other than the lanthanide and Pt differed by up to a quarter, and small ones and their asymmetries by more.", "Any hyperfine field from the 4f moments of Sm is left out.", "The remaining notes are on the crystal's structure and ground state.", "A real form can lie above another if it is made at high pressure or temperature. DFT can also misrank two forms, as r²SCAN puts rutile above anatase, and hcp Co above bcc.", "Sm is calculated as trivalent, with its 4f electrons held in the core, so their moment and levels are left out. Its PAW file is pslibrary's, regenerated with an added f projector that was set by agreement with VASP.", "The ground state's values with spin–orbit coupling are our DFT code's without it, plus the changes that VASP finds in r²SCAN, since our DFT code can't add it with our PAW files that hold 4f electrons in the core."], "caution": "Some of these results are doubtful; see the notes after them.", "structure": {"origin_choice": 2, "cell": {"a": 4.145, "c": 9.829}, "sites": [["Sm", "2c", 0.25, 0.25, 0.255], ["Ir", "2a", 0.75, 0.25, 0], ["Ir", "2c", 0.25, 0.25, 0.6274], ["Si", "2b", 0.75, 0.25, 0.5], ["Si", "2c", 0.25, 0.25, 0.8704]], "relaxed_in": "r²SCAN", "starting_structure": "a calculated one from the Materials Project"}, "values": {"sites": {"Sm": {"Vzz_1e21_V_per_m2": null}, "Si1": {"Vzz_1e21_V_per_m2": -1.68, "asymmetry": 0.0}, "Si2": {"Vzz_1e21_V_per_m2": -1.93, "asymmetry": 0.0}}}, "ground_state": {"method": "r²SCAN", "program": "our DFT code", "energy_above_hull_meV_per_atom": 27, "magnetic_order_without_4f_moments": "none"}, "notes_on_the_results": {"notes": ["In 10²¹ V/m², Vzz comes out as +6.71 (asymmetry 0.00) at Sm. That isn't given as a value, since the 4f electrons are frozen as a round shell, which leaves out their own gradient.", "At Ir2, a coarser mesh of k-points changes the gradient by 22%.", "By Löwdin's projections, Ir1's d orbitals hold 8.10 electrons, and dxy + dx²−y² − (dxz + dyz)/2 − dz² is −0.21, with z along the axis of Vzz; Ir2's d orbitals hold 8.14 electrons, and dxy + dx²−y² − (dxz + dyz)/2 − dz² is −0.02, with z along the axis of Vzz. These counts move charge from anions to cations, so they compare only between sites with like neighbours, and to about 0.03 electron. A positive imbalance makes Vzz more positive, but uneven p orbitals, which aren't counted, often outweigh it.", "The gradient at Ir1 and Ir2 is less sure than the known error says. In our repeats of gradients over 0.3 × 10²¹ V/m² that passed our other checks, our DFT code's and VASP's sizes differed by over a quarter at 17 of 48 sites of Ni and 12 of 44 of Ir, against 4% of all others.", "At Si1 and Si2, a coarser mesh of k-points may change the gradient by up to a quarter, or by 0.04 × 10²¹ V/m² where it is small.", "The remaining notes are on the crystal's structure and ground state.", "The crystal lies 27 meV per atom above another structure of this formula, one from the Materials Project in space group I4/mmm."]}, "run_times": {"this_property": ["Our DFT code, r²SCAN single point with electric field gradients, 2 runs (10 atoms, 800 eV cutoff): 26 s (1,152 k-points) and 29 s (2,352 k-points) on 16 vCPUs (AMD EPYC).", "Our DFT code, r²SCAN single point (10 atoms, 576 k-points): 22 s on 4 vCPUs (AMD EPYC).", "Together these used 16 vCPU-minutes."]}}